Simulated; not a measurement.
{"formula": "KIn(TeO3)2", "space_group": "Pnma", "property": "relaxed structure and ground state", "method": {"name": "r²SCAN", "program": "dft", "spin_orbit_shift_from": {"band gap": "r²SCAN+SOC", "formation energy": "r²SCAN+SOC"}, "in_general": "The crystal is relaxed with density functional theory in a plane-wave PAW code, using r²SCAN, a meta-GGA functional, with spin. DFT starts from a learned potential's guess (PET-MAD or PET-OMat) where that lies near the starting structure, and from the starting structure too where the guess goes far. A few collinear magnetic orders are tried wherever a moment survives, and the relaxation keeps the starting symmetry unless such an order lowers it. All this is at 0 K, for perfectly ordered crystals, without zero-point energy, spin–orbit coupling, a Hubbard U or long-range dispersion forces."}, "structure": {"cell": {"a": 13.387, "b": 5.852, "c": 8.313}, "sites": [["K", "4c", 0.129, 0.25, 0.0024], ["In", "4c", 0.4064, 0.25, 0.7891], ["Te", "4c", 0.1978, 0.25, 0.5122], ["Te", "4c", 0.4255, 0.25, 0.2137], ["O", "4c", 0.3363, 0.25, 0.5531], ["O", "4c", 0.4878, 0.25, 0.012], ["O", "8d", 0.0051, 0.5078, 0.8064], ["O", "8d", 0.2023, 0.005, 0.3676]], "relaxed_in": "r²SCAN", "starting_structure": "a measured one from the Crystallography Open Database", "before_relaxation": {"space_group": "Pnma", "cell": {"a": 13.304, "b": 5.834, "c": 8.251}, "sites": [["K", "4c", 0.1306, 0.25, 0.005], ["In", "4c", 0.4074, 0.25, 0.7878], ["Te", "4c", 0.1974, 0.25, 0.5109], ["Te", "4c", 0.4248, 0.25, 0.214], ["O", "4c", 0.3361, 0.25, 0.5518], ["O", "4c", 0.4877, 0.25, 0.0118], ["O", "8d", 0.006, 0.5072, 0.8063], ["O", "8d", 0.2014, 0.0056, 0.3662]]}}, "values": {"volume_Å3_per_atom": 16.28, "density_g_per_cm3": 5.15, "formation_energy_eV_per_atom": -1.492, "cohesive_energy_eV_per_atom": 3.98, "band_gap_eV": 3.35, "least_direct_gap_eV": 3.35, "formation_energy_with_spin_orbit_eV_per_atom": -1.481, "band_gap_with_spin_orbit_eV": 3.34, "magnetic_order": "none"}, "measured": ["Measured at 298 K: a = 13.304 Å, b = 5.834 Å and c = 8.251 Å (Bae et al., Inorganic Chemistry, 2014; COD 4341255). The relaxed volume is 1.7% larger. In the measured cell, the relaxed fractional coordinates put every atom within 0.03 Å of its measured place."], "notes_on_the_results": {"notes": ["Relaxed KIn(TeO₃)₂: space group Pnma, 40 atoms in the primitive cell, 16.28 Å³ per atom, 5.15 g/cm³", "Neighbours: K has 10 O (8 at 2.77 to 2.99 and 2 at 3.50 Å) [1 more O at 3.95 Å]. In has 6 O at 2.15 to 2.18 Å [InO₆ octahedron, angles 86 to 95°]. Te1 and Te2 have 3 O at 1.86 to 1.88 Å [TeO₃ trigonal pyramid]. O1 and O3 have 1 Te at 1.86 to 1.88 Å, 1 In at 2.16 to 2.17 Å (Te–O–In 126 to 133°) and 2 K at 2.77 to 2.99 Å. O2 has 1 Te at 1.87 Å and 1 In at 2.15 Å (Te–O–In 123°). O4 has 1 Te at 1.87 Å, 1 In at 2.18 Å (Te–O–In 134°) and 2 K at 2.93 and 3.50 Å. The shortest K–Te distance is 3.60 Å and K–In 3.80 Å.", "Formation energy: −1.492 eV per atom, from bcc K (space group Im-3m), tetragonal In (space group I4/mmm), trigonal Te (space group P3_121) and O₂ molecules.", "Magnetism: no moments survive from a start with parallel spins.", "Band gap (r²SCAN): 3.35 eV, direct, at Γ.", "Band gap in r²SCAN, with spin–orbit coupling: 3.34 eV, against 3.35 eV without it. With it the gap is direct, or nearly so.", "In r²SCAN the coupling raises the formation energy by 0.011 eV per atom, to −1.481."]}, "run_times": {"this_calculation": ["The learned potential PET-MAD, first guess at the structure, which DFT may not use (40 atoms): 16 s on 4 vCPUs (AMD EPYC).", "r²SCAN single point, 2 runs (40 atoms): 11 s (18 k-points, spin-polarised) and 11 s (60 k-points) on 16 vCPUs (AMD EPYC).", "r²SCAN single point (40 atoms, 12 k-points): 15 s on 4 vCPUs (AMD EPYC).", "r²SCAN relaxation (40 atoms, 18 k-points, 7 steps): 14 s on 16 vCPUs (AMD EPYC).", "r²SCAN single point with band energies, 2 runs (40 atoms, 18 k-points): 7 s (bands at 7 k-points) and 24 s (bands at 80 k-points) on 16 vCPUs (AMD EPYC).", "r²SCAN+SOC single point with band energies (40 atoms, 12 k-points, bands at 13 k-points): 37 s on 16 vCPUs (AMD EPYC).", "Together these used 30 vCPU-minutes."]}}